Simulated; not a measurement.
{"formula": "La3AlN", "space_group": "Pm-3m", "property": "vacancy", "of": {"defect": "N vacancy", "charge": 0}, "method": {"name": "r²SCAN+rVV10 supercell, relaxed in a fixed cell", "program": "dft", "known_error": "In 25 pure metals the vacancy's energy was 0.3 eV from the measured one on average and up to 1.1 eV off; no alloy or metallic compound was checked, and of magnetic compounds only two oxides, whose O vacancies were 0.3 and 0.9 eV too high."}, "notes": ["It is in a supercell of 50 atoms that repeats every 11.4 Å.", "Its cell was run without spin, so no moment was looked for.", "In the compound the chemical potential of N is at most its element's, and wherever it is lower, the vacancy costs less by as much."], "values": {"formation_energy_with_its_atom_put_in_its_element_eV": 4.18, "the_same_with_no_atom_moved_eV": 4.36, "element_as": "N₂ molecules", "change_of_net_moment_muB": null}, "structure": {"cell": {"a": 5.082}, "sites": [["La", "3c", 0, 0.5, 0.5], ["Al", "1a", 0, 0, 0], ["N", "1b", 0.5, 0.5, 0.5]], "relaxed_in": "r²SCAN+rVV10", "starting_structure": "a calculated one from the Materials Project"}, "ground_state": {"method": "r²SCAN+rVV10", "program": "dft", "energy_above_hull_meV_per_atom": 0, "magnetic_order": "none"}, "notes_on_the_results": {"notes": ["Relaxing moves the nearest atoms: 6 La by 0.08 Å outwards.", "A learned potential (PET-OMat) gave DFT its first guess, and found no other low minimum by pushing the atoms around this vacancy."]}, "run_times": {"this_property": ["The learned potential PET-OMat, relaxations of a supercell with a vacancy (49 atoms, 1 defect position): 27 s on 16 vCPUs (AMD EPYC).", "r²SCAN+rVV10 relaxation in a fixed cell, 2 runs (18 k-points): 59 s (49 atoms, 3 steps) and 2.1 min (50 atoms, 4 steps) on 16 vCPUs (AMD EPYC).", "r²SCAN+rVV10 single point, 3 runs: from 38 s (5 atoms, 1,200 k-points) to 5.9 min (49 atoms, 120 k-points) on 16 vCPUs, summing to 7.2 min.", "r²SCAN+rVV10 single point (5 atoms, 180 k-points): 7 s on 4 vCPUs (AMD EPYC).", "Together these used 2.9 vCPU-hours.", "Its runs, timed or not, include those on the perfect crystal, but not any shared ones behind its element's energy."]}}